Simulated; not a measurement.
{"formula": "SrAuF4", "space_group": "I4/mcm", "property": "refractive index and optical absorption", "method": {"name": "r²SCAN by independent particles, moved to HSE06's gap, without excitons, local fields, phonons or spin–orbit coupling", "program": "dft", "known_error": "We have no test on magnets, and in our tests on 54 other crystals with direct gaps over 1.2 eV, it missed the refractive index measured below the gap by 3% on average."}, "notes": ["Spin–orbit coupling, which is left out, narrows the band gap by an estimated 0.11 eV, and may move the onsets by as much.", "The onsets share the error of HSE06's gap. We have no test on such magnets, and in our tests on 44 magnetic insulators of 3d metals HSE06 missed the measured gap by 0.7 eV on average.", "The remaining notes are on the crystal's structure and ground state.", "With spin–orbit coupling a gap in r²SCAN is usually too narrow, so it needn't be nearer the real one than the gap without.", "r²SCAN can choose the wrong magnetic order, or give one to a crystal that really has none."], "caution": "Some of these results are doubtful; see the notes after them.", "values": {"refractive_index_at_long_wavelengths": 1.63, "electronic_permittivity": 2.66, "refractive_index_at_589_nm": 1.66, "refractive_index_at_589_nm_by_polarisation": {"across c": 1.63, "along c": 1.73}, "birefringence_at_long_wavelengths": 0.07, "birefringence_at_589_nm": 0.097, "abbe_number": 17, "onset_of_direct_absorption_at_1_per_μm_eV": 3.11, "onset_above_band_gap_eV": 0.05, "onset_of_direct_absorption_at_10_per_μm_eV": 3.11, "direct_absorption_at_589_nm_per_μm": 0, "efficiency_of_an_ideal_solar_cell_0.5_μm_thick_by_direct_absorption_percent": 0.8}, "structure": {"cell": {"a": 5.825, "c": 11.212}, "sites": [["Sr", "4a", 0, 0, 0.25], ["Au", "4d", 0, 0.5, 0], ["F", "16l", 0.181, 0.681, 0.1336]], "relaxed_in": "r²SCAN", "starting_structure": "a calculated one from the Alexandria database"}, "ground_state": {"method": "r²SCAN", "program": "dft", "energy_above_hull_meV_per_atom": 56, "magnetic_order": "antiferromagnetic"}, "notes_on_the_results": {"notes": ["Every transition is moved up by 1.57 eV, which makes the least direct gap 3.11 eV, as in HSE06. The band gap in HSE06 is 3.06 eV, and without phonons nothing is absorbed between the two.", "The transition across r²SCAN's least direct gap is weak: its Kane energy 2|p|²/m is 0.05 eV, as a mean over polarisations (0.00 across c and 0.14 along c). Several states lie at each end, and the Kane energy is summed over those at one end. No transition at that point up to 3.0 eV higher has a mean Kane energy of 1 eV. But absorption is strong just above that gap, so the transition across the least direct gap doesn't describe the edge.", "Up to 10 eV, the mean ε₂, smoothed by 0.1 eV, has peaks of 3.4 at 7.1 eV and 0.98 at 7.9 eV.", "Sunlight (AM1.5G) offers 1.6 mA/cm² above the band gap of 3.06 eV, of which a film 500 nm thick on a mirror, with no reflection at its front, absorbs 0.3. With only the radiative loss of a perfect absorber with that gap, a film's efficiency would be 0.8%. That is as uncertain as the absorption near the edge.", "The shift exceeds the gap that it corrects, so the strength of the absorption near the edge is uncertain. Where that absorption is strong, the index is uncertain too, even at long wavelengths. In a magnet one shift for all transitions is crude, and those within an ion's own shell, which colour many such crystals, are missing. If p, d or f levels of Au form a band edge, spin–orbit coupling mixes them, which can brighten a weak or forbidden transition, though not one that parity forbids.", "The remaining notes are on the crystal's structure and ground state.", "Without a U, the gap in r²SCAN of a compound with moments on an open d shell can be several times too narrow."]}, "run_times": {"this_property": ["HSE06 single point with band energies (24 atoms, 18 k-points, bands at 6 k-points, spin-polarised): 37 s on 16 vCPUs (AMD EPYC).", "r²SCAN single point with independent-particle optics (24 atoms, 100 k-points, 50-point k-mesh for the optics, 213 bands, k·p interpolation between the k-points, spin-polarised): 39 s on 16 vCPUs (AMD EPYC).", "r²SCAN single point with independent-particle optics (24 atoms, 100 k-points, 1 k-point for the optics, 56 empty bands, spin-polarised): 31 s on 16 vCPUs (AMD EPYC).", "Together these used 29 vCPU-minutes."]}}